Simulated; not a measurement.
{"step": "a step that breaks H254–H255 and forms Si185–H254 and N213–H255, which the search gave in place of Si–N + H₂ → Si–H + H–N", "site": "one of the stack's own Si–N bonds", "place": "1.7 Å into the amorphous Si₃N₄ from interface 2, Si(001) under Si₃N₄", "stack": "Si₃N₄ on Si(001)", "model": "The clean cell has 253 atoms and is 11.5 × 11.5 Å in the plane. It repeats 19 Å of Si and 10 Å of amorphous Si₃N₄, with no vacuum. In the plane the Si has r²SCAN's lattice constant (a = 5.444 Å). The film is one small network of about 2.9 g/cm³, which stands in for the glass. 12% of its atoms are H, which its band edges and permittivity leave out. The channel's atoms with one, two and three bonds to N number 1, 6 and 2 at interface 1, and 2, 5 and 3 at interface 2. The cell has one twofold N atom and one fourfold N atom. The cell is one of 48 networks that were annealed by switching bonds under a model of springs, with 18 H atoms on chosen sorts of site. The learned potential PET-MAD relaxed the lowest, and r²SCAN chose among eight for a low energy, a clean gap, a small field in the channel and a usual density. The cell was aged until 47 anneals and pushes with PET-MAD proposed nothing that r²SCAN put 0.01 eV lower. r²SCAN then relaxed its atoms and its period. A real interface has many local structures, and this is only one.", "method": "Plane-wave PAW DFT in our DFT code, with waves that fade out about a cutoff of 510 eV and end at 561, the one k-point (¼, ¼, ¼) and 0.01 eV of Gaussian smearing. A model of springs sketched routes for this step, with its possible partners and the sides from which they meet. PET-MAD and another learned potential followed those, and proposed 2 routes. The meta-GGA r²SCAN took a single point at each one's top, and relaxed the ends of each, with all atoms free in a fixed lattice. It ran a climbing-image nudged elastic band of five inner images on 1 of them. The screened hybrid HSE06 then relaxed that route's ends and band again. The values in the double range-separated hybrid HISS are single points on HSE06's structures. The values in r²SCAN+rVV10 and the GGA RPBE are single points on r²SCAN's structures. The periodic images of each stage's fitted dipole are removed by this study's own model of layered dielectrics. Every functional's start, top and end were solved with a search for lower electronic states. This is one step at one site of one model, and another mechanism can be lower. The energies have no vibrations, tunnelling or temperature.", "known_errors": "Against 10 measured activation energies of H₂'s reaction with dangling bonds and of the H's loss, with zero-point terms, HSE06 was 0.35 eV off on average (16% of their size). That missed our marks, but beat predicting no change between like cases. The others' mean misses were: HISS 0.36 eV (17%), r²SCAN 0.39 eV (18%). At the Si and Ge of a channel, its barriers counted from H₂ in the gas were on average 0.33 eV too low (21%), and its energies to free an H atom 0.48 eV too high (18%). Some of the measured barriers count from H₂ dissolved in the oxide, which could move that first error by 0.1 eV (6%) either way. Those are all in Si, SiGe, SiC or SiO₂, and no other material's, passivant's or step's energy was checked. In 162 cases drawn at random, a wider search from another seed found a top over 0.1 eV lower in r²SCAN for 11, by up to 1.05 eV (65% of its barrier). In 124 cases, VASP's r²SCAN barrier on the same structures differed by 0.01 eV on average (0.9%).", "notes": ["The path was begun for the named step, so a more direct one between these ends can be much lower.", "In HSE06 and r²SCAN the step between the relaxed ends differs from its name, as Si185–N213 is bonded at both ends."], "conventions": "The reaction energy is the end's less the start's. Each is this route's own local minimum, with the reactants or the products side by side, and their lowest form can lie well under it. Atoms keep their numbers in the clean stack, but for added ones and the site's own H, which follow those, and z runs across the layers. Each near atom is given in one periodic image, so a bond may cross the cell's edge. An IAO charge is an atom's charge in our DFT code's intrinsic atomic orbitals.", "bonds_in_HSE06": {"broken": ["H254–H255"], "formed": ["Si185–H254", "N213–H255"]}, "barrier_eV": {"HSE06": 2.43, "HISS": 2.61, "r²SCAN": 2.43, "r²SCAN+rVV10": 2.45, "RPBE": 2.27}, "reverse_barrier_eV": {"HSE06": 1.17, "HISS": 1.19, "r²SCAN": 1.14, "r²SCAN+rVV10": 1.16, "RPBE": 1.18}, "reaction_energy_eV": {"HSE06": 1.26, "HISS": 1.42, "r²SCAN": 1.29, "r²SCAN+rVV10": 1.29, "RPBE": 1.09}, "eV over the neutral site alone and H₂ in the gas": {"start": {"HSE06": 0.83, "HISS": 0.78, "r²SCAN": 0.79, "r²SCAN+rVV10": 0.68, "RPBE": 1.17}, "top": {"HSE06": 3.26, "HISS": 3.39, "r²SCAN": 3.22, "r²SCAN+rVV10": 3.13, "RPBE": 3.44}, "end": {"HSE06": 2.1, "HISS": 2.2, "r²SCAN": 2.08, "r²SCAN+rVV10": 1.97, "RPBE": 2.26}}, "agreement_of_the_functionals": {"spread_of_the_barrier": "0.34 eV, or 14% of HSE06's barrier", "all_give_the_reaction_energy_one_sign": true}, "paths": {"HSE06": {"distance_along_it_angstrom": [0.0, 0.7, 1.58, 2.94, 3.81, 4.73, 5.82], "uncorrected_energy_eV": [0.0, 0.08, 0.51, 1.3, 2.43, 1.71, 1.26], "lengths_angstrom": {"Si185–N213": [1.8, 1.8, 1.81, 1.87, 2.29, 2.47, 2.01], "Si185–H254": [2.98, 2.68, 2.22, 1.81, 1.59, 1.47, 1.53], "N213–H255": [3.46, 3.17, 2.66, 1.88, 1.26, 1.01, 1.04], "H254–H255": [0.74, 0.74, 0.75, 0.75, 1.01, 1.89, 2.76]}}, "r²SCAN": {"distance_along_it_angstrom": [0.0, 0.91, 1.89, 2.91, 3.89, 4.84, 5.78], "uncorrected_energy_eV": [0.0, 0.15, 0.71, 1.3, 2.43, 1.69, 1.29], "lengths_angstrom": {"Si185–N213": [1.8, 1.8, 1.82, 1.86, 2.31, 2.36, 2.01], "Si185–H254": [3.01, 2.62, 2.12, 1.83, 1.59, 1.47, 1.52], "N213–H255": [3.5, 3.1, 2.52, 1.95, 1.27, 1.02, 1.04], "H254–H255": [0.74, 0.74, 0.74, 0.74, 1.0, 2.02, 2.78]}}}, "hydrogen's_vibrations_in_r²SCAN": {"moving_atoms_with_all_others_held": ["H254", "H255"], "harmonic_modes_per_cm": {"start": [303, 411, 507, 625, 887, 4435], "top": ["947i", 780, 1232, 1522, 1706, 1973], "end": [808, 1011, 1164, 1174, 1945, 2956], "H₂ in the gas": [4437]}, "zero_point_energy_to_add_eV": {"barrier": {"H": 0.003, "D": 0.002}, "top_over_H₂_in_the_gas": {"H": 0.17, "D": 0.12}, "reverse_barrier": {"H": -0.114, "D": -0.081}, "reaction_energy": {"H": 0.117, "D": 0.083}}}, "rates": {"about": "Estimates as (kT/h) exp(−barrier/kT), with any zero-point term above, and with no entropy or tunnelling. They are for atoms that already lie as at that end, so the supply of a reactant isn't in them. A barrier under 0.15 eV has none, nor has a path with no top between its ends, or an end that is held or that lies over a dip. The isotope ratio is from the harmonic partition functions of the modes above. An error of 0.1 eV is a factor of 18 at 125 °C, and of 6 at 400 °C.", "forward at 125 °C": {"log10_per_second": {"HSE06": -17.9, "HISS": -20.2, "r²SCAN": -17.9, "r²SCAN+rVV10": -18.1, "RPBE": -15.9}, "spread_in_decades": 4.3, "rate_over_that_with_D_for_every_moving_H": 1.7}, "forward at 400 °C": {"log10_per_second": {"HSE06": -5.1, "HISS": -6.4, "r²SCAN": -5.1, "r²SCAN+rVV10": -5.2, "RPBE": -3.9}, "spread_in_decades": 2.5, "rate_over_that_with_D_for_every_moving_H": 1.8}, "reverse at 125 °C": {"log10_per_second": {"HSE06": -0.4, "HISS": -0.7, "r²SCAN": -0.1, "r²SCAN+rVV10": -0.3, "RPBE": -0.6}, "spread_in_decades": 0.6, "rate_over_that_with_D_for_every_moving_H": 2.8}, "reverse at 400 °C": {"log10_per_second": {"HSE06": 5.2, "HISS": 5.1, "r²SCAN": 5.5, "r²SCAN+rVV10": 5.3, "RPBE": 5.2}, "spread_in_decades": 0.4, "rate_over_that_with_D_for_every_moving_H": 2.0}}, "electrons_in_HSE06": {"gap of Si, eV": 1.13, "start": {"iao_charges": {"H254": 0.05, "H255": -0.03, "Si185": 1.44, "N213": -1.12}}, "top": {"iao_charges": {"H254": -0.15, "H255": 0.24, "Si185": 1.35, "N213": -1.11}}, "end": {"iao_charges": {"H254": -0.27, "H255": 0.32, "Si185": 1.26, "N213": -0.94}}}, "ends_in_HSE06": {"start": [{"atom": "H254", "bonds_angstrom": {"H255": 0.74}}, {"atom": "H255", "bonds_angstrom": {"H254": 0.74}}, {"atom": "Si185", "bonds_angstrom": {"N247": 1.646, "N223": 1.759, "N203": 1.764, "N213": 1.801}, "bond_angles_degrees": [94.9, 103.3, 104.2, 113.7, 113.8, 125.6]}, {"atom": "N213", "bonds_angstrom": {"Si194": 1.683, "Si175": 1.745, "Si185": 1.801}, "bond_angles_degrees": [112.2, 115.1, 130.8]}], "end": [{"atom": "H254", "bonds_angstrom": {"Si185": 1.527}}, {"atom": "H255", "bonds_angstrom": {"N213": 1.04}}, {"atom": "Si185", "bonds_angstrom": {"H254": 1.527, "N247": 1.667, "N203": 1.79, "N223": 1.915, "N213": 2.009}}, {"atom": "N213", "bonds_angstrom": {"H255": 1.04, "Si194": 1.766, "Si175": 1.836, "Si185": 2.009}, "bond_angles_degrees": [97.3, 98.8, 101.2, 112.9, 116.7, 123.2]}]}, "near_atoms_in_HSE06_angstrom": {"start": {"H255": [-0.97, 2.21, 0.12], "H254": [-1.53, 2.6, -0.16], "N213": [-0.29, -1.17, -0.16], "Si185": [-1.12, -0.11, 1.03], "Si175": [0.14, -0.91, -1.83], "N251": [-0.87, 0.51, -2.13], "N247": [-0.1, 0.85, 1.89], "N221": [1.2, 2.12, -0.97], "N203": [-2.57, 0.44, 0.18], "Si194": [-0.27, -2.78, 0.33], "Si178": [0.01, 1.99, -2.11], "N139": [1.8, -0.45, -2.2], "Si154": [-2.51, 0.4, -1.57], "N217": [2.8, -1.28, 0.12], "N223": [-2.0, -0.98, 2.27], "H124": [1.09, 2.81, 1.57], "Si160": [2.89, -0.92, 1.8], "Si123": [1.23, 3.33, 0.21], "Si155": [3.26, -0.45, -1.25], "H126": [-1.29, 2.55, 2.17], "N199": [-2.12, -3.17, 0.27], "N252": [1.01, -3.59, -0.48], "Si187": [2.57, -2.95, 0.23], "N215": [-1.07, 3.4, -2.34], "N202": [0.08, 4.54, -0.02], "N125": [-1.63, 3.52, 2.2], "Si179": [-0.68, 4.92, -1.56], "N198": [-3.85, 3.67, -0.23]}, "top, those over 0.1 Å from the start": {"H255": [0.0, 0.0, 0.0], "H254": [-0.23, 0.96, 0.19], "N213": [-0.21, -1.21, -0.29], "Si185": [-1.21, 0.22, 1.2], "Si175": [0.15, -0.96, -1.97], "N247": [-0.3, 0.86, 2.42], "N203": [-2.6, 0.59, 0.19], "N223": [-2.12, -0.92, 2.21], "H124": [1.04, 2.64, 1.53], "H126": [-1.24, 2.58, 2.3], "N202": [0.01, 4.42, -0.03]}, "end, those over 0.1 Å from the start": {"H255": [0.84, -0.87, 0.14], "H254": [-0.64, 1.46, 0.06], "N213": [-0.13, -1.09, -0.18], "Si185": [-1.08, 0.29, 0.94], "Si175": [0.13, -0.92, -1.99], "N251": [-0.9, 0.46, -2.24], "N247": [-0.06, 0.74, 2.17], "N203": [-2.65, 0.44, 0.1], "N223": [-2.05, -0.83, 2.15], "H124": [1.02, 2.65, 1.56], "Si123": [1.19, 3.21, 0.22], "N202": [0.04, 4.43, -0.03]}}, "run_times": ["r²SCAN relaxation in our DFT code (253 atoms): 48 s on 16 vCPUs (AMD EPYC).", "r²SCAN single point with a search for lower states in our DFT code, 4 runs (253 to 255 atoms): 81 to 314 s each on 16 vCPUs (AMD EPYC, Intel Xeon).", "sketches of the reaction's routes from a model of springs: 4 s on 2 vCPUs (AMD EPYC).", "searches for saddles and their ends with a learned potential, and not DFT (255 atoms): 68 s on one shared H100.", "r²SCAN single point in our DFT code, 2 runs (255 atoms): 37 to 42 s each on 16 vCPUs (AMD EPYC).", "r²SCAN relaxation of a reaction's end in our DFT code, 4 runs (255 atoms): 69 to 128 s each on 16 vCPUs (AMD EPYC, Intel Xeon).", "search of the reaction's routes with the learned potential PET-MAD (255 atoms): 796 s on 16 vCPUs (Intel Xeon).", "r²SCAN elastic band in our DFT code (255 atoms): 1,743 s on 16 vCPUs (Intel Xeon).", "HSE06 relaxation in our DFT code (253 atoms): 280 s on 16 vCPUs (AMD EPYC).", "HSE06 single point with a search for lower states in our DFT code, 4 runs (253 to 255 atoms): 389 to 1,005 s each on 32 vCPUs (AMD EPYC, AMD EPYC 9755, Intel Xeon).", "HSE06 relaxation of a reaction's end in our DFT code (255 atoms): 235 s on 16 vCPUs (AMD EPYC).", "HSE06 relaxation of a reaction's end in our DFT code (255 atoms): 14 s on one H100.", "HSE06 elastic band in our DFT code (255 atoms): 117 s on one H100.", "HISS single point with a search for lower states in our DFT code, 4 runs (253 to 255 atoms): 376 to 923 s each on 32 vCPUs (AMD EPYC, Intel Xeon).", "RPBE single point with a search for lower states in our DFT code, 4 runs (253 to 255 atoms): 72 to 102 s each on 16 vCPUs (AMD EPYC, AMD EPYC 9755, Intel Xeon).", "r²SCAN+rVV10 single point with a search for lower states in our DFT code, 4 runs (253 to 255 atoms): 123 to 791 s each on 16 vCPUs (AMD EPYC, AMD EPYC 9755, Intel Xeon).", "r²SCAN displacements of hydrogen in our DFT code, 3 runs (255 atoms): 232 to 575 s each on 16 vCPUs (AMD EPYC, Intel Xeon)."]}